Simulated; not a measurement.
{"formula": "CsNaNpF6", "space_group": "P-31c", "property": "relaxed structure and formation energy", "method": {"name": "r²SCAN", "program": "dft", "known_error": "On compounds of Pa to Cm in our tests, with or without rVV10, it missed over 50 measured formation enthalpies by 0.07 to 0.08 eV per atom and 147 volumes by 2.2% on average."}, "notes": ["A learned potential took the relaxation's first steps, and DFT finished it. No distortion of lower symmetry was looked for, except any that an order of spins or orbitals brings, so the crystal may be unstable against one.", "The values with spin–orbit coupling rest on a further run, with no atom moved and the spins started along c. All the others leave it out. With Pa to Cm we haven't tested the coupling's effect on the formation energy against measurement, and it can differ much between functionals and between programs.", "The hull is built from a list of measured and predicted phases of these elements, in the same method. Most of those were relaxed by a learned potential and then loosely by DFT, which in a few left the potential's cell as it was.", "In our tests the cohesive energies of Th to Cm missed by up to 1 eV per atom.", "The formation energy is relative to bcc Cs, bcc Na, α-Np and F₂ molecules.", "Our list of phases has no other structure of this formula, so none was compared.", "A partly filled 5f shell has several states in r²SCAN, and a calculation can end in one that is up to 0.1 eV per atom above the lowest, with another gap and another ranking of the magnetic orders.", "The moments on neptunium are the spins alone, without the orbital moment, which opposes the spin and is usually as large or larger. The real moments on neptunium, and their order, may be quite different, or they may vanish.", "Neptunium has no stable isotope, so this crystal is radioactive.", "With spin–orbit coupling a gap in r²SCAN is usually too narrow, so it needn't be nearer the real one than the gap without.", "r²SCAN can choose the wrong magnetic order, or give one to a crystal that really has none."], "caution": "Some of these results are doubtful; see the notes after them.", "structure": {"cell": {"a": 6.062, "c": 12.647}, "sites": [["Cs", "2b", 0, 0, 0], ["Na", "2c", "1/3", "2/3", 0.25], ["Np", "2d", "2/3", "1/3", 0.25], ["F", "12i", 0.0172, 0.3878, 0.6556]], "relaxed_in": "r²SCAN", "before_relaxation": {"source": "a calculated one from the Alexandria database", "space_group": "P-31c", "cell": {"a": 6.166, "c": 12.504}, "sites": [["Cs", "2b", 0, 0, 0], ["Na", "2c", "1/3", "2/3", 0.25], ["Np", "2d", "2/3", "1/3", 0.25], ["F", "12i", 0.0235, 0.3896, 0.6546]]}}, "values": {"formation_energy_eV_per_atom": -3.568, "energy_above_hull_meV_per_atom": 46, "cohesive_energy_eV_per_atom": 4.83, "band_gap_eV": 2.06, "gap_is_direct": true, "least_direct_gap_eV": 2.06, "density_g_per_cm3": 4.18, "volume_Å3_per_atom": 22.36, "magnetic_order": "ferromagnetic", "kind_of_order_is_decided_in_this_method": false, "net_moment_μB_per_formula_unit": 3.0, "formation_energy_with_spin_orbit_eV_per_atom": -3.568, "band_gap_with_spin_orbit_eV": 1.95, "dimensions_of_bonding": 3, "is_polar": false, "nearest_neighbours_Å": {"Np–F": 2.17, "Na–F": 2.31, "Cs–F": 3.03}, "neighbours": {"Cs": "6 F at 3.03 Å [CsF₆ octahedron, angles 82 to 98°]", "Na": "6 F at 2.31 Å [NaF₆ octahedron, angles 75 to 96°]", "Np": "6 F at 2.17 Å [NpF₆ octahedron, angles 80 to 95°]", "F": "1 Np at 2.17 Å, 1 Na at 2.31 Å and 1 Cs at 3.03 Å"}, "shortest_distances_of_other_pairs_Å": {"Na–Np": 3.5}, "lowest_mixture_of_other_formulas": [{"formula": "Cs2NpF6", "space_group": "P-3m1", "share_of_atoms": 0.5, "formation_energy_eV_per_atom": -3.622, "structure_is_from": "OQMD"}, {"formula": "Na2NpF6", "space_group": "Immm", "share_of_atoms": 0.5, "formation_energy_eV_per_atom": -3.605, "structure_is_from": "our own calculations"}], "energy_above_that_mixture_meV_per_atom": 46}, "notes_on_the_results": {"notes": ["Through its 6 F, Na shares edges with 3 Np. Through its 6 F, Np shares edges with 3 Na. That count leaves out Cs.", "The magnetic order is undecided, since the lowest states are too close to rank with confidence.", "The band gap is direct, at M. Both edges of the gap belong to the majority spin. The conduction bands are as low at Γ, to within 0.01 eV. r²SCAN puts the filled 5f levels of neptunium too high and the empty ones too low, so the real gap may be much wider than r²SCAN's, as it was by 1.5 to 2 eV in our tests of three dioxides."]}, "run_times": {"relaxation_and_ground_state": ["The learned potential PET-OMat, first guess at the structure, which DFT may not use (18 atoms): 8 s on 4 vCPUs (Intel Xeon).", "r²SCAN single point, 7 runs (18 atoms): from 22 s (75 k-points, light settings) to 2.0 min (32 k-points, spin-polarised, light settings) on 4 vCPUs (Intel Xeon), summing to 7.7 min.", "r²SCAN single point, 9 runs (spin-polarised): from 15 s (18 atoms, 108 k-points, light settings) to 5.1 min (36 atoms, 48 k-points, light settings) on 16 vCPUs, summing to 16 min.", "r²SCAN single point (36 atoms, 54 k-points, spin-polarised): 15 min on 32 vCPUs (Intel Xeon).", "r²SCAN relaxation, 3 runs (spin-polarised): from 2.2 min (18 atoms, 108 k-points, 7 steps) to 3.3 min (18 atoms, 30 k-points, 11 steps) on 16 vCPUs, summing to 8.6 min.", "r²SCAN single point with band energies, 3 runs (18 atoms, spin-polarised): from 60 s (16 k-points, bands at 16 k-points) to 4.2 min (108 k-points, bands at 81 k-points) on 16 vCPUs, summing to 7.4 min.", "r²SCAN+SOC single point with band energies, 2 runs (18 atoms, 16 k-points): 49 s (bands at 16 k-points) and 6.5 min (with a search for the band edges over many further k-points) on 16 vCPUs (AMD EPYC).", "Together these used 19 vCPU-hours."]}}